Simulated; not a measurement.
{"formula": "CsSrGaSe3", "space_group": "Cmcm", "property": "electric field gradients and quadrupole couplings", "method": {"name": "r²SCAN+rVV10", "program": "dft", "known_error": "In our tests on 74 crystals, 83 quadrupole couplings of various elements lay typically 10% from the measured ones, and within 25% four times in five, though small ones can be far off."}, "notes": ["The gradients are for atoms at rest. Vzz is the tensor's principal value of largest size. A coupling is the size of eQVzz/h, for the isotope's tabulated quadrupole moment Q (Stone, IAEA, INDC(NDS)-0833, 2021). A site's number counts its element's sites in the structure's order.", "The remaining notes are on the crystal's structure and ground state.", "The gap in r²SCAN+rVV10 is typically 20 to 30% too narrow, by our tests."], "caution": "Some of these results are doubtful; see the notes after them.", "values": {"sites": {"Cs": {"Vzz_1e21_V_per_m2": 3.22, "asymmetry": 0.96, "isotope": "133Cs", "quadrupole_coupling_size_MHz": 0.267, "highest_NQR_line_MHz": 0.052}, "Sr": {"Vzz_1e21_V_per_m2": 3.16, "asymmetry": 0.79, "isotope": "87Sr", "quadrupole_coupling_size_MHz": 23.3, "highest_NQR_line_MHz": 3.68}, "Ga": {"Vzz_1e21_V_per_m2": -9.44, "asymmetry": 0.31, "Vzz_axis": "along c", "isotope": "69Ga", "quadrupole_coupling_size_MHz": 39.0, "highest_NQR_line_MHz": 19.8}, "Se1": {"Vzz_1e21_V_per_m2": 23.1, "asymmetry": 0.85}, "Se2": {"Vzz_1e21_V_per_m2": 29.6, "asymmetry": 0.18}}}, "structure": {"cell": {"a": 4.232, "b": 15.849, "c": 11.868}, "sites": [["Cs", "4c", 0, 0.2661, 0.25], ["Sr", "4a", 0, 0, 0], ["Ga", "4c", 0, 0.551, 0.25], ["Se", "4c", 0, 0.9542, 0.25], ["Se", "8f", 0, 0.3725, 0.5798]], "relaxed_in": "r²SCAN+rVV10", "starting_structure": "a calculated one from the Open Quantum Materials Database"}, "ground_state": {"method": "r²SCAN+rVV10", "program": "dft", "energy_above_hull_meV_per_atom": 71, "magnetic_order": "none"}, "notes_on_the_results": {"notes": ["By Löwdin's projections, Ga's p orbital along the axis of Vzz holds 0.64 electrons, and the two across it 0.55 each on average. These counts move charge from anions to cations, so they compare only between sites with like neighbours, and to about 0.03 electron. In our tests an imbalance of under 0.2 electron followed the gradient poorly.", "Where the asymmetry is near 1, Vzz's sign and axis say little."]}, "run_times": {"this_property": ["r²SCAN+rVV10 single point with electric field gradients (12 atoms, 120 k-points): 35 s on 4 vCPUs (Intel Xeon).", "r²SCAN+rVV10 single point (12 atoms, 120 k-points): 50 s on 4 vCPUs (Intel Xeon).", "Together these used 5.7 vCPU-minutes."]}}